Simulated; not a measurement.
{"material": "amorphous Al₇₉Nb₂₁ oxide", "nominal_atomic_percent": {"Al": 29.15, "Nb": 7.75, "O": 63.1}, "how_its_cells_were_made": "The learned potential PET-MAD-S 1.6 cooled 6 melts of about 103 atoms (starting temperature 2800 to 3400 K) at 61 to 74 K/ps, with its pressure corrected to DFT's, to 45% of their starting temperature, and then to 300 K in a few ps. VASP, in r²SCAN+rVV10 without spin, then relaxed each glass's atoms and volume at 0 K. Springs kept the hot anions from pairing. So fast a quench leaves more disorder than a real glass has, and the composition may really crystallise or unmix.", "cells": 6, "density": {"method": "The volume that VASP's r²SCAN+rVV10 gave after the learned potential's quench.", "known_error": "It was 4% from the measured density (root mean square) in 45 oxide glasses and dense films.", "g_per_cm3": 3.75}, "thermal_conductivity": {"method": "Calculated by the harmonic theory of Allen and Feldman, in r²SCAN+rVV10 without spin, by our plane-wave PAW DFT code. That relaxed each cell's atoms again at its volume, to 0.003 eV/Å, and found its force constants by perturbation theory, at 500 eV and Γ. They were interpolated to 4×4×4 wavevectors, with the long-ranged forces of the Born charges. A mode's diffusivity sums its couplings to the others by the heat flux, and we gave that sum's delta function a Gaussian's standard deviation of 1.4 meV, which is four spacings of the lower half of the modes. The modes have Bose–Einstein statistics, and the structure is frozen at every temperature. Anharmonicity, the long free paths of sound waves, any electrons' heat and a film's interfaces are left out.", "known_error": "It usually reads low, and it failed its check on films. For about 55 bulk oxide glasses at room temperature, it gave a median 0.8 of the measured value, and 0.65 to 1.1 for eight in ten. About a quarter of those were measured as diffusivities, which we multiplied by our own heat capacities. For 19 oxide and nitride films the median was 0.8 too, but that range was 0.5 to 1.6, and it predicted the changes between one laboratory's films no better than assuming none. In–Zn and In–Ga–Zn oxides read 0.45 to 0.75, and no oxide of Hf or Zr could be checked. Other temperatures are nearly unchecked, and the cold values can be much lower still, as Si₃N₄'s was at 100 K.", "numerical_tests": "In tests on three to fourteen oxide cells each, other k-points, a higher cutoff or HSE06 moved the value at 300 K by under 2%. Twice the atoms moved Al₂O₃'s by 2%, and SiO₂'s by −1 ± 8%. VASP's force constants, with our own sum, agreed within 3% in two cells.", "at_300_k_w_per_m_k": 1.26, "its_standard_error_over_the_cells": 0.02, "by_cell_at_300_k_w_per_m_k": {"1": 1.2, "2": 1.3, "3": 1.31, "4": 1.28, "5": 1.28, "6": 1.23}, "thermal_diffusivity_at_300_k_mm2_per_s": 0.511, "by_temperature_w_per_m_k": {"100 K": 0.495, "150 K": 0.774, "200 K": 0.988, "250 K": 1.15, "300 K": 1.26, "400 K": 1.42, "500 K": 1.5, "600 K": 1.56}}, "minimum_thermal_conductivity": {"method": "Cahill and Pohl's formula, for comparison, with the speeds of sound from Voigt's averages of VASP's r²SCAN+rVV10 elastic constants. For those a learned potential proposed how the ions follow a strain.", "known_error": "For about 75 oxides and nitrides, the value at 300 K was a median 1.0 times the measured one, and 0.7 to 1.6 for eight in ten. Such cells' Young's moduli average about a fifth under the measured ones, so the speeds are probably a tenth low.", "longitudinal_and_transverse_speeds_km_per_s": [7.05, 3.85], "at_300_k_w_per_m_k": 1.3, "at_high_temperature_w_per_m_k": 1.6}, "thermodynamics": {"method": "Our harmonic sums over the same r²SCAN+rVV10 modes of our DFT code, at constant volume.", "known_error": "They weren't checked against measurements. They leave out anharmonicity, expansion, the glass transition and the configurational entropy.", "heat_capacity_j_per_g_k": {"100 K": 0.202, "150 K": 0.349, "200 K": 0.476, "250 K": 0.579, "300 K": 0.66, "400 K": 0.77, "500 K": 0.836, "600 K": 0.877}, "vibrational_entropy_at_300_k_j_per_k_and_mole_of_atoms": 14.3, "zero_point_energy_mev_per_atom": 86.5}, "vibrations": {"method": "Our sums over the same harmonic r²SCAN+rVV10 modes and Allen–Feldman diffusivities of our DFT code, with the cells pooled. A participation ratio is 1 where all atoms share a mode's energy equally.", "known_error": "They weren't checked against measurements. In four cells of various glasses, VASP's wavenumbers agreed within about 5 cm⁻¹ (root mean square). So small a cell describes the lowest band poorly, and overstates a localised mode's participation ratio.", "columns": ["per cent of the modes", "their mean diffusivity in mm²/s", "per cent of the conductivity at 300 K", "their mean participation ratio at Γ", "per cent of the infrared intensity at Γ, by the Born charges of every cell"], "by_wavenumber_per_cm": {"0 to 100": [3.3, 1.038, 9.8, 0.25, 0.4], "100 to 200": [11.6, 0.632, 20.6, 0.4, 2.8], "200 to 300": [15.4, 0.574, 23.0, 0.48, 6.6], "300 to 400": [14.8, 0.519, 18.0, 0.48, 12.1], "400 to 500": [12.6, 0.447, 11.4, 0.44, 12.7], "500 to 600": [12.4, 0.386, 8.1, 0.4, 20.4], "600 to 700": [10.3, 0.294, 4.2, 0.34, 18.4], "700 to 800": [8.3, 0.27, 2.5, 0.27, 14.1], "800 to 900": [7.2, 0.273, 1.7, 0.21, 8.3], "900 to 1000": [3.8, 0.223, 0.6, 0.12, 3.5], "1000 to 1100": [0.4, 0.063, 0.0, 0.03, 0.7]}}, "dielectric_response": {"method": "Perturbation theory in r²SCAN+rVV10 by our DFT code, on a shifted 2×2×2 mesh, with the ions' part from the harmonic modes at Γ. One soft mode can dominate that part in a cell, so these are medians over every cell.", "known_error": "These weren't themselves checked against measurements. In 356 oxide cells both constants were a median 2% above those of a method in VASP, whose static constant erred by about 25% against measured oxides. That one was 1.6 to 1.8 times too high for five of nine films with much La or Zr, and only 0.4 to 0.6 of the four highest measured constants, those of Nb₂O₅, SrTa₂O₆, LaLuO₃ and a bismuth borate.", "electronic_dielectric_constant": 3.43, "static_dielectric_constant": 11.8, "mean_born_charges_e": {"Al": 2.97, "Nb": 5.25, "O": -2.01}}, "run_times": ["r²SCAN+rVV10 relaxation, perturbation theory with a field and Allen–Feldman sums in our DFT code, 6 runs (103 atoms): 367 to 434 s each on 16 vCPUs (AMD EPYC, Intel Xeon)."]}